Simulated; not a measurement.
{"formula": "CsTlNpF6", "space_group": "P312", "property": "magnetic ordering temperature, exchange couplings and magnons", "method": {"name": "r²SCAN+U (U = 1 eV on Np) fit to collinear orders' energies, with a classical Monte Carlo", "program": "The DFT code and UppASD 6.0.2", "known_error": "Our tests had too few crystals with such spins to give its error."}, "notes": ["These values belong to the calculated collinear order, which may well not be the real one, and another order would have others.", "The couplings are from the energies of collinear orders, with the relaxed crystal held. 14 runs were made, in cells of up to 36 atoms. The k-meshes have 12 to 32 points.", "The remaining notes are on the crystal's structure and ground state.", "The ground state's moments on neptunium are the spins alone, without the orbital moments that spin–orbit coupling brings. The real moments on neptunium, and their order, may be quite different, or they may vanish.", "With spin–orbit coupling a gap in r²SCAN+U is usually too narrow, so it needn't be nearer the real one than the gap without.", "r²SCAN+U can choose the wrong magnetic order, or give one to a crystal that really has none."], "caution": "Some of these results are doubtful; see the notes after them.", "values": {"curie_temperature_K": null}, "structure": {"cell": {"a": 6.844, "c": 5.591}, "sites": [["Cs", "1a", 0, 0, 0], ["Tl", "1d", "1/3", "2/3", 0.5], ["Np", "1f", "2/3", "1/3", 0.5], ["F", "6l", 0.403, 0.0634, 0.7118]], "relaxed_in": "r²SCAN+U (U = 1 eV on Np)", "starting_structure": "a calculated one from the Alexandria database"}, "ground_state": {"method": "r²SCAN+U", "program": "dft", "energy_above_hull_meV_per_atom": 52, "magnetic_order": "ferromagnetic", "kind_of_order_is_decided_in_this_method": false}, "notes_on_the_results": {"notes": ["Because of the f moments of Np, none of the figures below is given as a value.", "They are fitted to E = −Σ J e·e over pairs of unit vectors, so a positive J favours parallel spins. There are 4 couplings, out to 8.8 Å, which take in those of longer bonds. The fit misses the energies by 0.00 meV per spin, where those energies span 0.00 meV per spin. The spins are Np 3.0 μB, by the orders' net moments. Spin–orbit coupling is left out, and the functional describes the f moments of Np badly, so what follows may be far from the truth.", "No coupling reaches 0.01 meV, so its spins are as good as free, and there are no values.", "The remaining notes are on the crystal's structure and ground state.", "The magnetic order is undecided, since the lowest states are too close to rank with confidence."]}, "run_times": {"this_property": ["r²SCAN+U single point, 6 runs (18 atoms, spin-polarised): from 68 s (32 k-points) to 2.5 min (24 k-points) on 4 vCPUs (Intel Xeon), summing to 10 min.", "r²SCAN+U single point, 8 runs (36 atoms, 12 k-points, spin-polarised): 48 s to 1.7 min each on 16 vCPUs (Intel Xeon), summing to 10 min.", "Together these used 3.4 vCPU-hours."]}}